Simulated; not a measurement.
{"formula": "CdIn4As4S", "space_group": "R3m", "property": "point defect", "of": {"defect": "In vacancy", "site": ["In", "3a", 0, 0, 0.3983]}, "method": {"name": "r²SCAN+rVV10 supercell at one k-point, searched from several starting structures in PBEsol, corrected for its size, and set against HSE06's band edges", "program": "VASP 6.6.1, with our DFT code for the band edges and the permittivity, and pydefect 0.10.1 for the correction", "known_error": "This sort of defect wasn't checked systematically, but donors' levels deeper than 0.1 eV were 0.4 eV from measured ones on average, and anion vacancies' 0.6 eV, and localised holes were up to 0.8 eV too deep; formation energies were 0.5 eV off for Schottky and Frenkel pairs, nearly all in halides, and a like calculation of neutral oxygen vacancies was 0.8 eV off."}, "notes": ["At a charge of −1 or above, the vacancy's holes can bond the anions around it in many ways. So further starting structures brought those anions together, or moved one towards the empty site. The most promising new structures, if any, were also relaxed in r²SCAN+rVV10, and count where it finds them clearly lower. A still lower one isn't ruled out."], "caution": "Some of these results are doubtful; see the notes after them.", "structure": {"cell": {"a": 4.275, "c": 52.262}, "sites": [["Cd", "3a", 0, 0, 0], ["In", "3a", 0, 0, 0.1996], ["In", "3a", 0, 0, 0.3983], ["In", "3a", 0, 0, 0.6003], ["In", "3a", 0, 0, 0.7988], ["As", "3a", 0, 0, 0.1489], ["As", "3a", 0, 0, 0.5496], ["As", "3a", 0, 0, 0.7481], ["As", "3a", 0, 0, 0.9504], ["S", "3a", 0, 0, 0.3504]], "relaxed_in": "r²SCAN+rVV10", "starting_structure": "a calculated one from the Materials Project"}, "values": {"host_band_gap_eV": 0.47, "stable_charges": [-1, -2], "further_charges_may_be_stable": true, "transition_levels": [{"charges": "-1/-2", "above_valence_band_eV": null, "below_conduction_band_eV": null}], "formation_energy_with_fermi_level_at_valence_band_top_eV": {"-1": null, "-2": 2.92, "-3": 3.59}, "formation_energy_with_fermi_level_in_mid_gap_eV": 2.45, "growth_for_these_energies": {"favours_the_defect": "most", "chemical_potentials_from_elements_at_0_K_eV": {"In": -0.72}, "in_equilibrium_with": ["the phases into which the crystal would decompose, in its place", "elemental As", "solid InAs from the Materials Project"]}, "opposite_growth": {"chemical_potentials_from_elements_at_0_K_eV": {"In": 0.0}, "in_equilibrium_with": ["the phases into which the crystal would decompose, in its place", "elemental In"], "adds_to_formation_energy_eV": 0.72}, "unpaired_electrons": {"-2": 1}}, "ground_state": {"method": "r²SCAN+rVV10", "program": "our DFT code", "energy_above_hull_meV_per_atom": 13, "magnetic_order": "none"}, "notes_on_the_results": {"notes": ["Charges from +1 to −3 were calculated, in a supercell of 70 atoms whose images lie 11.3 Å apart. There, at one mean-value k-point, away from Γ, VASP relaxed 23 defect structures with PBEsol, and then, with r²SCAN+rVV10, the best at each charge that the defect held. A relaxation stops, often at its first step in the second functional, once it is predicted to gain under 4 meV more in the first or 8 meV in the second, and that gain is counted. One that runs out of steps may have up to 50 meV left. The size correction (after Kumagai and Oba) uses a static permittivity of 12.6 to 12.9 by axis, from our DFT code's perturbation theory with r²SCAN. That functional gives this crystal a direct gap of only 0.19 eV, so the permittivity is a rough one, from a coarse k-mesh that avoids the points of high symmetry. Of three sites it is on the one that is lowest at a charge of −3, by 0.56 and 1.13 eV in PBEsol. Its other charges were started only there, and on another site its levels may differ. Of the four sites that In has, only three were calculated.", "Aligned by the mean electrostatic potential, HSE06's valence-band top lies 0.14 eV below r²SCAN+rVV10's, and its conduction-band bottom 0.17 eV above r²SCAN+rVV10's, whose gap is 0.16 eV with the supercell's settings. Unless it is said below, a deep level stays put while those edges move, so its depth changes by that edge's shift.", "The level (−1/−2) isn't given: a further hole may well be held like the one before it, but this method can't show how deeply. It isn't known whether the defect can turn positive.", "At a charge of −3, its nearest S (at first 2.51 Å away) moves about 0.2 Å inwards, and its 3 nearest As (at first 2.61 Å away) move about 0.45 Å inwards. At a charge of −2 the defect has the localised hole. 31% of its orbital is on one As, with 24% in all on three more As, up to 4.4 Å away. The first As's 3 bonds to In, of 2.63 Å, hardly change. The As moves 0.24 Å relative to those neighbours.", "These energies put the crystal 13 meV per atom above its competing phases of other formulas, which is within the functional's error, so it is taken as level with them, which narrows the chemical potentials' range or fixes them.", "These further numbers aren't settled. States at a charge of +1, 0 and −1 aren't counted, since this method can't put a further, loosely held hole on the same footing as the trapped first one. If they are counted, then by r²SCAN+rVV10's own states, at +1, 0, −1, −2 and −3, without the trapped one, the metastable (−1/−2) lies 0.00 eV above the valence-band top, (+1/−2) lies 0.14 eV above the valence-band top and the metastable (0/−1) lies 0.18 eV above the valence-band top. A carrier in a wide orbital is counted from its band edge there, and moves with it from r²SCAN to HSE06. The energy of so spread a hole depends on the cell. At its one k-point, the perfect crystal's highest filled level lies 0.20 eV below the valence-band top.", "Whether a charge more positive than −1 is stable isn't known, since that turns on an energy that this method can't give.", "These numbers aren't settled, and are only for information. With the Fermi level at the valence-band top, the formation energy came out at 2.74 eV or less at a charge of 0 and 2.77 eV or less at −1. A bound isn't a run's energy, but that of the next charge with a weakly bound carrier added.", "The remaining notes are on the crystal's structure and ground state.", "In r²SCAN+rVV10, a gap as narrow as this crystal's is often half the real one, or less."]}, "run_times": {"this_property": ["Our DFT code, r²SCAN single point, 2 runs (10 atoms): 8 s (49 k-points) and 16 s (169 k-points) on 4 vCPUs (AMD EPYC).", "Our DFT code, r²SCAN single point with band energies, 4 runs (10 atoms, 100 k-points): from 12 s (bands at 8 k-points) to 32 s (bands at 55 k-points) on 4 vCPUs, summing to 70 s.", "Our DFT code, HSE06 single point (10 atoms, 64 k-points): 59 s on 16 vCPUs (AMD EPYC).", "Our DFT code, HSE06 single point with band energies (10 atoms, 64 k-points, bands at 3 k-points): 1.8 min on 16 vCPUs (AMD EPYC).", "Our DFT code, r²SCAN DFPT permittivity and Born charges with their ground state (10 atoms, 25 k-points): 3.0 min on 4 vCPUs (AMD EPYC 9R45).", "Our DFT code, r²SCAN DFPT Γ-point phonons with their ground state (10 atoms, 25 k-points): 42 min on 4 vCPUs (Intel Xeon 6975P-C).", "pydefect, finite-size charge corrections, 31 runs: 2 to 5 s each on 4 vCPUs (AMD EPYC), summing to 80 s.", "Its runs, timed or not, include those on the perfect crystal, and any on an element, but not those behind its hull of competing phases."]}}